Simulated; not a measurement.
{"title": "NF₃ breaking its N–F bond, on bare Cu(111)", "sort": "an etchant's dissociation", "process": "chemical etching, by neutral molecules or atoms in a vacuum, with no ions, light or solvent", "equation": "the surface + NF₃(g) → F (on 3 Cu) + NF₂ (on 1 Cu)", "notation": "A star marks an atom that is bound to the rest of the solid, a dot a dangling bond, and (g) one molecule or atom in the gas.", "surface": "bare Cu(111).", "molecules": ["NF₃, nitrogen trifluoride"], "series": [{"series": "A molecule breaks one of its bonds on a bare surface (the surface: bare Cu(111))", "what_changes": "the etchant", "here": "NF₃"}, {"series": "A molecule breaks one of its bonds on a bare surface (the etchant: NF₃)", "what_changes": "the surface and its site", "here": "bare Cu(111)"}], "method": {"slab": "The slab was cut from the bulk crystal, with 4 atomic layers. The lowest 2 are held at the bulk's places. For this record DFT relaxed all but the 32 held atoms of the slab's 64 (Cu₆₄), in a periodic cell of 10.07 by 10.07 Å at 120° (0.88 nm²) that is 22.5 Å high.", "dft": "Plane-wave PAW DFT, with a cutoff of 570 eV (around which the plane waves fade out), a 4×4 mesh of k-points shifted from Γ by 0.5 and 0.5 of a step, Gaussian smearing of 0.2 eV and a dipole correction. Each gas is one molecule in a box, at the same cutoff. Structures were converged on r²SCAN+rVV10's own forces, to 0.03 eV/Å unless a doubt says otherwise, by our optimiser, in which a learned potential only chooses the next point. Each energy is then a single point with a search for lower electronic states, magnetic ones included. The values in rev-vdW-DF2 and RPBE are such single points on r²SCAN+rVV10's structures, and not those methods' own minima or saddles. RPBE has no dispersion term, so can put a state that dispersion binds, as it does a large adsorbed molecule, far too high.", "search": "Paths were searched with the potential PET-MAD (PET-MAD-S 1.6, learned from r²SCAN without spin), with D3(BJ) added. From 2 choices of reacting atoms it relaxed 112 poses with the bonds half made, tried to climb from 16 of them to saddles, and drove the bonds from 10 other starts, and found 9 paths, repeats included. The choices were of these sorts: with only F drawn to Cu; with F drawn to Cu and N to Cu. 3 of the lowest paths were then tried in DFT. Each saddle has a negative curvature in DFT, and was followed down on both sides. A lower path, or another reaction altogether, may exist. Any barrier between the gas and the path's start wasn't searched for in DFT. Beside those counts, a second search from 32 new starts, with another learned potential, offered DFT no further path. The lowest product was sought from poses of the whole gas, and then by 625 relaxations in another learned potential, with the fragments set down at random sites or as in like cases' products. DFT relaxed 4 of the forms that those searches gave. The times that are listed leave out those searches' runs on the potentials. ", "zero_point_terms": "They are harmonic, from the vibrations of 8 atoms at and around the reacting bonds, with all the others held.", "warnings": "The optimiser's points go through the program's interface for dynamics, which can warn of a trajectory's energy whenever the search jumps to an unrelated structure. A real change of electronic state at a given structure shows against its single point, and is then listed as a doubt."}, "known_errors": ["This sort of step hasn't been checked against measurements. Where 17 saddles from the same search were set against experiments, mostly for small molecules on silicon and metals, r²SCAN+rVV10's energy from the gas was off by 0.38 eV on average (70% of their mean size), and too low in 16. In a related check of 14 measured bonds of H, O, Cl and I atoms to metals, r²SCAN+rVV10 overbound by a mean 12% (28% in the four with a halogen), where RPBE erred by 5%.", "In a random 44 steps with a whole barrier, a harder search from another seed moved that by a mean 0.04 eV (3%), and lowered no highest saddle by over 0.05 eV, but in two it found only a barrier 0.3 or 0.5 eV (5 or 48%) higher. Of eight with a partial or stray path, it lowered one by 1.05 eV (75% of those barriers' mean). Of 11 with no barrier, it gave a saddle in one. ", "Energies are electronic ones, extrapolated to no smearing, with no zero-point, thermal or entropy terms and no spin–orbit coupling. They hold for this slab and coverage, and the slab's size wasn't varied for this case."], "reacting_bonds": {"mechanism_searched": "One N–F bond parts. The halves were drawn towards open atoms of the surface, but are free to end anywhere, or to part further.", "site_and_mechanism": "with only F drawn to Cu", "bonds_to_break": ["F66–N65"], "pairs_that_the_search_drew_together": ["Cu49–F66"]}, "outcome": "One saddle was found on the path. The lowest product found with no other bond of the gas parted is F (on 3 Cu) + NF₂ (on 2 Cu). ", "values": [{"quantity": "barrier", "definition": "The energy of the saddle less that of the path's start.", "eV": {"r²SCAN+rVV10": 0.18, "rev-vdW-DF2": 0.15, "RPBE": 0.27}, "agreement": "The slab's 2 methods with dispersion span 0.03 eV, or 17% of r²SCAN+rVV10's value.", "zero_point_term_to_add_eV": {"r²SCAN+rVV10": -0.05}}, {"quantity": "saddle's energy from the gas", "definition": "The energy of the saddle less that of the reactants apart. It's negative where the saddle lies below the gas's level.", "eV": {"r²SCAN+rVV10": -0.04, "rev-vdW-DF2": 0.04, "RPBE": 0.44}, "agreement": "The slab's 2 methods with dispersion disagree on the sign, and span 0.08 eV. RPBE, without dispersion, has the opposite sign to r²SCAN+rVV10.", "zero_point_term_to_add_eV": {"r²SCAN+rVV10": -0.04}}, {"quantity": "reverse barrier", "definition": "The energy of the saddle less that of the path's end.", "eV": {"r²SCAN+rVV10": 2.17, "rev-vdW-DF2": 1.67, "RPBE": 1.17}, "agreement": "The slab's 2 methods with dispersion span 0.50 eV, or 23% of r²SCAN+rVV10's value.", "zero_point_term_to_add_eV": {"r²SCAN+rVV10": 0.01}}, {"quantity": "largest rise", "definition": "Each method's own largest rise from one state to a later one, between the reactants and the products, among the states that it calculated. In r²SCAN+rVV10 it's from the path's start to the saddle.", "eV": {"r²SCAN+rVV10": 0.18, "rev-vdW-DF2": 0.15, "RPBE": 0.44}, "agreement": "The slab's 2 methods with dispersion span 0.03 eV, or 17% of r²SCAN+rVV10's value.", "zero_point_term_to_add_eV": {"r²SCAN+rVV10": -0.05}}, {"quantity": "adsorption energy", "definition": "The energy of the path's start less that of the reactants apart. It's negative where the gas binds, before it reacts. Only places near the reacting sites were searched.", "eV": {"r²SCAN+rVV10": -0.21, "rev-vdW-DF2": -0.11, "RPBE": 0.17}, "agreement": "The slab's 2 methods with dispersion agree on the sign, and span 0.10 eV, or 48% of r²SCAN+rVV10's value. RPBE, without dispersion, has the opposite sign to r²SCAN+rVV10.", "zero_point_term_to_add_eV": {"r²SCAN+rVV10": 0.01}}, {"quantity": "reaction energy", "definition": "The energy of the path's end less that of the reactants apart. It's negative where the step releases energy. The product is the minimum in which this path ends, and may not be the lowest.", "eV": {"r²SCAN+rVV10": -2.2, "rev-vdW-DF2": -1.63, "RPBE": -0.72}, "agreement": "The slab's 2 methods with dispersion agree on the sign, and span 0.57 eV, or 26% of r²SCAN+rVV10's value. RPBE, without dispersion, has the same sign as r²SCAN+rVV10.", "zero_point_term_to_add_eV": {"r²SCAN+rVV10": -0.05}}, {"quantity": "reaction energy to the lowest product found", "definition": "The energy of the same bond's splitting, to the lowest product of a separate search over sites and conformers, which a learned potential proposed and DFT relaxed. No path to that product is given. This case's series take this value. In it N65 is bonded to F68, F67, Cu49 and Cu64; F66 is bonded to Cu53, Cu54 and Cu58.", "eV": {"r²SCAN+rVV10": -2.57, "rev-vdW-DF2": -1.99, "RPBE": -1.07}, "agreement": "The slab's 2 methods with dispersion agree on the sign, and span 0.58 eV, or 23% of r²SCAN+rVV10's value. RPBE, without dispersion, has the same sign as r²SCAN+rVV10."}], "rate_constants": {"about": "log₁₀ of rates in s⁻¹ over one saddle at one site, by harmonic transition-state theory. Each takes its method's energies, and r²SCAN+rVV10's quantum vibrations of the atoms that the zero-point terms cover, with those under 50 cm⁻¹ raised to that. The spread is that of the methods with dispersion. It isn't the whole error, since tunnelling, other paths, anharmonic motion and the other atoms' entropy are left out. None is given where a barrier is too low for the theory, or from a molecule that the method binds by under 3kT. They haven't been checked against measurements, and aren't rates of growth or etching.", "tables": [{"of": "From the gas over the saddle. It's for a free site and an ideal gas at 1 Torr, and holds while adsorbed molecules mostly desorb again. None is given where they would mostly fill the site.", "rates": [{"celsius": 25, "log10_per_second": {"r²SCAN+rVV10": 3.3, "rev-vdW-DF2": 2.0, "RPBE": -4.8}, "spread_in_decades": 1.3}, {"celsius": 250, "log10_per_second": {"r²SCAN+rVV10": 3.3, "rev-vdW-DF2": 2.6, "RPBE": -1.3}, "spread_in_decades": 0.7}, {"celsius": 600, "log10_per_second": {"r²SCAN+rVV10": 3.5, "rev-vdW-DF2": 3.1, "RPBE": 0.8}, "spread_in_decades": 0.4}]}, {"of": "From the path's start over the saddle. The molecule can desorb instead, so this doesn't rank gases by how readily they react.", "rates": [{"celsius": 25, "log10_per_second": {"r²SCAN+rVV10": 10.2, "rev-vdW-DF2": 10.6, "RPBE": null}, "spread_in_decades": 0.4}, {"celsius": 250, "log10_per_second": {"r²SCAN+rVV10": 11.3, "rev-vdW-DF2": null, "RPBE": null}}]}, {"of": "Backwards from the path's end over the saddle.", "rates": [{"celsius": 25, "log10_per_second": {"r²SCAN+rVV10": -23.5, "rev-vdW-DF2": -15.1, "RPBE": -6.6}, "spread_in_decades": 8.4}, {"celsius": 250, "log10_per_second": {"r²SCAN+rVV10": -7.6, "rev-vdW-DF2": -2.8, "RPBE": 2.1}, "spread_in_decades": 4.8}, {"celsius": 600, "log10_per_second": {"r²SCAN+rVV10": 0.9, "rev-vdW-DF2": 3.7, "RPBE": 6.6}, "spread_in_decades": 2.8}]}]}, "states": {"about": "All of these are r²SCAN+rVV10's, unless a key names another method. An atom's number is its place in the cell, and a bonded neighbour is any atom within about 1.3 times the sum of the covalent radii, which at a saddle can be a mere contact. Energies count from the surface before the step, with any arriving gas far away. An imaginary wavenumber is from DFT's curvature along a direction that the optimiser's model gave, so its size is a lower limit. Where a molecule has no bound empty level, its LUMO is a state of its box. A d band's centre is taken from 10 eV below the Fermi level to 5 eV above. The dipole is the whole cell's, and is positive where its positive end is on top.", "in_order": [{"state": "the surface before the step", "is": "a minimum", "bonded_neighbours_Å": {"Cu49": "9 Cu at 2.50 to 2.52"}, "bader_charges_e": {"Cu49": -0.03}, "work_function_eV": 4.93, "d_band_centres_from_the_fermi_level_eV": {"Cu49": -2.64}, "dipole_e_Å": 0.0}, {"state": "the arriving gas", "is": "a molecule of NF₃", "lengths_Å": {"F66–N65": 1.38}, "bonded_neighbours_Å": {"N65": "F67 1.38, F68 1.38, F66 1.38", "F66": "N65 1.38"}, "bader_charges_e": {"N65": 0.88, "F66": -0.29}, "homo_lumo_gap_eV": {"r²SCAN+rVV10": 8.08}}, {"state": "the path's start", "is": "a minimum", "energy_eV": -0.21, "lengths_Å": {"F66–N65": 1.38, "Cu49–F66": 3.14}, "bonded_neighbours_Å": {"Cu49": "9 Cu at 2.50 to 2.52", "N65": "F68 1.38, F67 1.38, F66 1.38", "F66": "N65 1.38"}, "bader_charges_e": {"Cu49": 0.0, "N65": 0.88, "F66": -0.31, "sum over the atoms from the gas": -0.04}, "work_function_eV": 4.69, "dipole_e_Å": 0.12}, {"state": "the saddle", "is": "a saddle", "energy_eV": -0.04, "lengths_Å": {"F66–N65": 1.61, "Cu49–F66": 2.17}, "imaginary_wavenumber_per_cm": 382, "bonded_neighbours_Å": {"Cu49": "F66 2.17, 9 Cu at 2.53 to 2.54", "N65": "F68 1.35, F67 1.35, F66 1.61", "F66": "N65 1.61, Cu49 2.17"}, "bader_charges_e": {"Cu49": 0.13, "N65": 0.81, "F66": -0.42, "sum over the atoms from the gas": -0.19}, "work_function_eV": 4.6, "dipole_e_Å": 0.16}, {"state": "the path's end", "is": "a minimum", "energy_eV": -2.2, "lengths_Å": {"F66–N65": 3.38, "Cu49–F66": 3.19}, "bonded_neighbours_Å": {"Cu49": "N65 1.96, 9 Cu at 2.53 to 2.57", "N65": "F67 1.46, F68 1.46, Cu49 1.96", "F66": "Cu64 2.04, Cu52 2.04, Cu63 2.06"}, "bader_charges_e": {"Cu49": 0.18, "N65": 0.17, "F66": -0.71, "sum over the atoms from the gas": -1.33}, "work_function_eV": 5.48, "dipole_e_Å": -0.26, "other_bonds_since_the_reactants": "Cu49–N65, Cu52–F66, Cu63–F66 and Cu64–F66 formed"}]}, "structures": {"about": "Positions in Å of the reacting groups and the atoms that hold them, with the vacuum along +z. The minima and saddles are r²SCAN+rVV10's. The slab is periodic in its plane, so two bonded atoms may be printed a cell apart.", "the path's start": "Cu49 -0.01 5.82 12.13; Cu52 1.25 3.64 12.14; Cu63 -0.01 1.46 12.14; Cu64 -1.27 3.64 12.14; N65 -0.05 7.16 15.89; F66 -0.04 5.92 15.27; F67 -1.12 7.77 15.28; F68 1.02 7.79 15.28", "the saddle": "Cu49 -0.01 5.82 12.19; Cu52 1.26 3.63 12.13; Cu63 -0.01 1.46 12.14; Cu64 -1.28 3.63 12.13; N65 -0.02 6.37 15.67; F66 0.01 5.49 14.33; F67 -1.09 7.16 15.40; F68 1.03 7.20 15.43", "the path's end": "Cu49 -0.01 5.84 12.20; Cu52 1.33 3.66 12.17; Cu63 -0.01 1.39 12.17; Cu64 -1.34 3.66 12.17; N65 -0.01 6.26 14.12; F66 -0.01 2.94 13.53; F67 -1.12 7.18 14.33; F68 1.10 7.19 14.33"}, "run_times": ["search for the step's paths with the learned potential PET-MAD and D3(BJ) (68 atoms): 3,219 s on 16 vCPUs (AMD EPYC).", "starts for a second search with the learned potential PET-MAD and D3(BJ) (68 atoms): 267 s on 8 vCPUs (AMD EPYC).", "searches for saddles and their ends with a learned potential, and not DFT (68 atoms): 57 s on one shared H100.", "r²SCAN+rVV10 relaxation, with the learned potential PET-MAD choosing the steps, 7 runs (64 to 68 atoms): 133 to 1,054 s each on 16 vCPUs (AMD EPYC, AMD EPYC 9755, Intel Xeon).", "r²SCAN+rVV10 single point, with a search for lower electronic states, 13 runs (64 to 68 atoms): 641 to 1,840 s each on 16 vCPUs (AMD EPYC, AMD EPYC 9755, Intel Xeon, Intel Xeon 6975P-C).", "r²SCAN+rVV10 relaxation of a molecule in the DFT code, with the learned potential PET-MAD choosing the steps (4 atoms): 17 s on 8 vCPUs (AMD EPYC).", "r²SCAN+rVV10 single point of a molecule in the DFT code, with a search for lower electronic states (4 atoms): 14 s on 8 vCPUs (AMD EPYC).", "r²SCAN+rVV10 search for saddles and their ends in the DFT code, with the learned potential PET-MAD choosing the steps (68 atoms): 3,876 s on 16 vCPUs (Intel Xeon).", "rev-vdW-DF2 single point, with a search for lower electronic states, 2 runs (64 to 68 atoms): 297 to 724 s each on 16 vCPUs (AMD EPYC, AMD EPYC 9755).", "RPBE single point, with a search for lower electronic states, 2 runs (64 to 68 atoms): 303 to 506 s each on 16 vCPUs (AMD EPYC, AMD EPYC 9755).", "rev-vdW-DF2 single point of a molecule in the DFT code, with a search for lower electronic states (4 atoms): 11 s on 8 vCPUs (AMD EPYC).", "RPBE single point of a molecule in the DFT code, with a search for lower electronic states (4 atoms): 6 s on 8 vCPUs (AMD EPYC).", "rev-vdW-DF2 single points on 3 structures in the DFT code, with a search for lower electronic states, 2 runs (68 atoms): 1,752 to 1,856 s each on 16 vCPUs (AMD EPYC, AMD EPYC 9755).", "RPBE single points on 3 structures in the DFT code, with a search for lower electronic states, 2 runs (68 atoms): 1,361 to 1,744 s each on 16 vCPUs (AMD EPYC, AMD EPYC 9755).", "r²SCAN+rVV10 force constants by finite differences in the DFT code, 8 runs (64 to 68 atoms): 198 to 4,077 s each on 16 vCPUs (AMD EPYC, AMD EPYC 9755, Intel Xeon, Intel Xeon 6975P-C, Intel Xeon Platinum 8488C).", "r²SCAN+rVV10 force constants by finite differences in the DFT code (4 atoms): 47 s on 8 vCPUs (AMD EPYC).", "r²SCAN+rVV10 search for a saddle and its ends in the DFT code, with the learned potential PET-MAD choosing the steps (68 atoms): 3,690 s on 16 vCPUs (AMD EPYC 9755)."]}